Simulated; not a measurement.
{"formula": "RbCuThS3", "space_group": "Cmcm", "property": "lattice thermal conductivity", "of": {"temperature_K": 600}, "method": {"name": "the phonons' Boltzmann equation with three-phonon, four-phonon and isotope scattering, and wave-like tunnelling between branches, on forces from r²SCAN+rVV10", "program": "The DFT code, phono3py 4.13 and FourPhonon 1.3, with our own scripts for the force constants", "known_error": "In our tests near 300 K, some in PBEsol, crystals that were too anharmonic for this method or had imaginary modes came out at 0.3 to 4 times the measured value."}, "notes": ["The crystal is taken as perfectly ordered, and any mixing of its elements on one kind of site, as in a solid solution, would usually lower the conductivity, and greatly if their masses differ widely.", "An element's sites are numbered in the order in which the structure lists them.", "Wavevectors q are in the reciprocal axes of the conventional cell. After ≡ comes the shortest equivalent one.", "The vibrations are calculated without spin–orbit coupling, which can shift them with such heavy atoms.", "The remaining notes are on the crystal's structure and ground state.", "r²SCAN+rVV10 puts Cu's and Ag's filled d levels too high, so such a compound's gap is typically 0.6 to 1.1 eV too narrow, and can close."], "caution": "Some of these results are doubtful; see the notes after them.", "structure": {"cell": {"a": 4.081, "b": 14.297, "c": 10.563}, "sites": [["Rb", "4c", 0, 0.2583, 0.25], ["Cu", "4c", 0, 0.5341, 0.25], ["Th", "4a", 0, 0, 0], ["S", "4c", 0, 0.9412, 0.25], ["S", "8f", 0, 0.3769, 0.5669]], "relaxed_in": "r²SCAN+rVV10", "starting_structure": "a calculated one from the Alexandria database"}, "values": {"conductivity_W_per_m_K": null}, "ground_state": {"method": "r²SCAN+rVV10", "program": "dft", "energy_above_hull_meV_per_atom": 0, "magnetic_order": "none"}, "notes_on_the_results": {"notes": ["The conductivity isn't settled, since in displacements as large as thermal motion's at 600 K the cubic forces are 30.1% of the harmonic ones, and we trust force constants of the lattice at rest only up to 30%. Its phonons' widths are on average 7.9% of their frequencies. The fitted force constants give no imaginary phonon.", "The solution itself came to 0.90 W/(m K), as a mean over directions. That and the figures below may be far off, and count as no values. In our tests, crystals that were too anharmonic mostly came out at 0.4 to 0.9 times their measured conductivities, but CuI at 4 times. The force constants were fitted to the forces in 118 randomly displaced supercells, with Born charges found by perturbation theory with r²SCAN.", "By direction, the solution came to 1.23 W/(m K) along a, 0.40 along b and 1.06 along c.", "The heat capacity is 1.59 MJ/(m³ K). In displacements as large as classical thermal motion's, the cubic forces are 30% of the harmonic ones. The strongest bonds set that figure, which says little of a loosely held atom. Over all the modes, most of which carry little heat, the phonons' widths are on average 7.9% of their frequencies, and would be 3.8% without four-phonon scattering. Four-phonon collisions make 25% of the scattering of those that carry the heat.", "Half of the heat is carried by phonons below 41 cm⁻¹, and nine tenths below 210, in a spectrum that reaches 347 and whose widest gap runs from 133 to 179. Half is carried by free paths of over 7.7 nm, in modes that hold 1.5% of the heat capacity. Half is carried by phonons that are faster than 1.9 km/s, and half by those that live longer than 4.6 ps. These medians follow whichever modes still carry the heat, so more scattering can raise them. Those figures are of the mean over directions. In the worst one, half of the heat is carried by modes that hold 0.13% of the heat capacity, and the carriers' velocities have a median component that way of 1.3 km/s, and their lifetimes a median of 12 ps. In the best, those are 1.0%, 1.6 km/s and 4.3 ps.", "By frequency, in steps of 50 cm⁻¹ from zero, the shares of the heat are 63, 22, 6, 0, 2, 2 and 6%. By branch, counted from the lowest at each wavevector, the first 6 carry 19, 19, 22, 10, 5 and 1%, and the other 30 together 24%.", "These are the 8 modes with the largest shares of the heat on this mesh of 750 wavevectors, each with its number of equivalent wavevectors, its frequency, speed and lifetime, and their joint share: branch 3 at q = (1/15, 0, 0), ×2, 23 cm⁻¹, 4.2 km/s, 15 ps, 2.4%; branch 2 at q = (1/15, 0, 0), ×2, 13 cm⁻¹, 2.4 km/s, 39 ps, 1.9%; branch 3 at q = (0, 1/5, 0), ×2, 13 cm⁻¹, 2.7 km/s, 37 ps, 1.9%; branch 2 at q = (0, 0, 1/5), ×2, 15 cm⁻¹, 2.3 km/s, 32 ps, 1.9%; branch 3 at q = (0, 0, 1/5), ×2, 30 cm⁻¹, 3.8 km/s, 12 ps, 1.8%; branch 2 at q = (1/15, 1/5, 0), ×4, 14 cm⁻¹, 2.2 km/s, 25 ps, 1.8%; branch 3 at q = (0, 1/5, 1/5), ×4, 30 cm⁻¹, 3.3 km/s, 9.1 ps, 1.7%; branch 4 at q = (2/15, 1/5, 1/5), ×8, 53 cm⁻¹, 3.4 km/s, 6.3 ps, 1.7%. The modes nearest Γ also stand for the longer waves that the mesh misses, so their shares, and those of the lowest frequencies, depend on the mesh. The four-phonon rates are sampled at random, so the lifetime and share of a mode that is scattered mostly that way can be far off.", "It would be 41% higher without four-phonon scattering, the same with one isotope of each element, and 1% lower by relaxation times, which treat every collision as resisting the flow. Tunnelling between modes gives 17% of it, or 0.16 W/(m K), which is left out of the shares of the heat above. Our own correction for the longest sound waves, which phono3py's mesh samples poorly, gives 9% of the conductivity. In grains of 100 nm, whose walls scatter every phonon, it is 0.79 W/(m K), or 88% as much. That includes 0.16 W/(m K) of tunnelling, which was calculated again with the walls' scattering added to the modes' widths. Of the heat in those grains, tunnelling aside, half is carried below 44 cm⁻¹ and nine tenths below 240, and the lowest three branches carry 54%. With tunnelling, the conductivity within such a grain is 1.08 W/(m K) along a, 0.33 along b and 0.95 along c. Tunnelling isn't calculated again for the mean values without four-phonon scattering and with one isotope of each element, but is held at 0.16 W/(m K).", "By the fitted force constants, the lowest optical mode at Γ is 46 cm⁻¹, with 54% of its kinetic energy on Th, 34% on Rb and 12% on S; and the lowest mode of the waves that double the cell, at the zone-boundary point q = (1, 0, 0) ≡ (0, 1, 0), is 15 cm⁻¹, moving the atoms mostly along c, with 46% of its kinetic energy on Th, 25% on Rb, 19% on S (16% on S2) and 11% on Cu. Under 40 cm⁻¹ the fit can be off by tens of cm⁻¹, and can hide a weak instability. A mode can be low because its atoms are heavy, so these shares needn't show which atom is held most loosely.", "At 600 K its phonons are strongly damped. Heat then also shifts their frequencies, which is left out, and can change the value by a third or more.", "A separate calculation of its harmonic spectrum, by frozen waves, found no imaginary mode at its own wavevectors."]}, "run_times": {"this_property": ["Drawing of randomly displaced supercells: 1 s on 4 vCPUs (Intel Xeon).", "r²SCAN+rVV10 single point, 122 runs: from 6 s (36 atoms, 2×2×2 k-mesh) to 46 s (60 atoms, 18 k-points) on 16 vCPUs, summing to 30 min.", "r²SCAN DFPT permittivity and Born charges with their ground state (12 atoms, 81 k-points, further k-points of its own for the field's response): 29 s on 16 vCPUs (Intel Xeon).", "phono3py and FourPhonon, phonon Boltzmann transport with three-phonon scattering and randomly sampled four-phonon processes, after a fit of force constants to given forces (12 atoms, 750 three-phonon q-points): 4.5 min on 16 vCPUs (AMD EPYC).", "Together these used 9.3 vCPU-hours."]}}